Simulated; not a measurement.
{"material": "BiScO₃/Ba₀.₅Sr₀.₅HfO₃ on Ba₀.₅Sr₀.₅HfO₃(001)", "family": "junctions of perovskite oxides", "design": {"substrate": "Ba0.5Sr0.5HfO3", "face": "001", "first": "BiScO3", "second": "Ba0.5Sr0.5HfO3"}, "junction": "BiScO₃/Ba₀.₅Sr₀.₅HfO₃ on Ba₀.₅Sr₀.₅HfO₃(001)", "structure": "perovskite", "substrate": "Ba₀.₅Sr₀.₅HfO₃", "face": "(001)", "method": {"program": "dft", "version": "0.2.0 for most permittivities and relaxations of superlattices", "settings": "PAW at 520 eV. Each layer is relaxed in r²SCAN as a strained bulk crystal. Its band edges are those of a dielectric-dependent hybrid, which is PBE0 with its share of exact exchange set once to the inverse of the layer's electronic permittivity in r²SCAN. r²SCAN adds the shifts from a finer k-mesh and from spin–orbit coupling. The potentials at the atoms of an r²SCAN superlattice line up the two layers, whose middles are held while the interfaces relax, and the barriers are the mean of its two interfaces'."}, "check_against_measurements": {"summary": "The barrier for holes was compared with five measured junctions (Schafranek et al., 2011; Treske et al., 2015; Baniecki et al., 2017; Kim et al., 2019; Hoffmann et al., 2026), which are too few for a verdict. Two of the five are photoemission values that their authors think 0.3 and 0.4 eV too small, and two more junctions were left out since laboratories disagree. Its mean error was 0.58 eV in a value, more than the measured values' mean size of 0.34 eV, and 0.43 eV in a change between two junctions, which beats predicting no change (0.73 eV) only through one of the five. Two barriers calculated as 1.1 eV were measured as 0.16 and 0.30 eV, and one calculated as −0.54 eV as 0.15 eV. HSE06, which hadn't been chosen beforehand, did better on the same five, with 0.37 eV in a value and 0.16 eV in a change. The barrier for electrons did worse than predicting no change, with a mean error of 1.2 eV on six junctions, whose values were derived from valence offsets and gaps, or from tunnelling fits that their authors call underestimates (Kim et al., 2017 and 2019; Cho et al., 2021). Alloys and the gaps are unchecked.", "properties": {"barrier for holes": {"bar": "missed, with too few cases, an error in a change of 0.43 eV, against a bar of 0.35 and 0.73 for predicting no change, and an error in a value of 0.58 eV, against a bar of 0.17", "least_change_taken_as_resolved": "0.75 eV"}}, "failed": {"barrier for electrons": "an error in a change of 0.83 eV, against a bar of 0.13 and 0.27 for predicting no change"}}, "warnings": "An alloy is one small ordered cell, the interfaces are undoped, and the atoms don't vibrate. Whether a layer could be grown, or would relax its strain, separate or take another structure, is untested. Each bulk layer keeps a centre of inversion, so a ferroelectric is calculated unpolarised. The superlattice's free planes can polarise. In five junctions with a titanate, barring their moves in the plane changed the r²SCAN line-up by up to 0.05 eV. Relaxed in the DFT code's r²SCAN, eleven alloys' lattice constants lay from 0.1% below to 0.8% above the interpolated ones, so an alloy's strains can be out by that much. Two B cations in equal amounts are in rock-salt order, whose gap may be far from a random alloy's. The layers share an AO plane at one interface and a BO₂ plane at the other, and the barriers are the mean of the two. Those planes leave no charge even where the cations' valences differ, so any electron gas is left out.", "definitions": "The barrier for electrons is the second layer's conduction edge less the first's, and that for holes is the first's valence edge less the second's. Of the four methods, the last is the result, and the only one that the check against measurements speaks of. The substrate only sets the lattice in the plane. Strain is positive under tension, against a lattice that in an alloy is interpolated linearly between calculated ones.", "barriers_from_the_first_layer_into_the_second_eV": {"r²SCAN": {"electrons": 0.797, "holes": 0.432}, "HSE06": {"electrons": 0.906, "holes": 0.703}, "dielectric-dependent hybrid": {"electrons": 1.121, "holes": 1.019}, "that hybrid with spin–orbit coupling": {"electrons": 1.589, "holes": 0.989}}, "calculated_alignment": "straddling (type I)", "layers": [{"material": "BiScO₃", "is_an_ordered_model_of_an_alloy": false, "strains_along_the_cell_vectors_in_the_plane_percent": [2.58, 2.58], "principal_strains_in_the_plane_percent": [2.58, 2.58], "strain_along_the_growth_percent": -2.23, "mean_bonds_A": {"Sc–O": 2.147}, "mean_B_O_B_angles_degrees": {"in the plane": 144.0, "across the plane": 139.8}, "electronic_permittivity_r2scan": 6.05, "share_of_exact_exchange": 0.165, "orbitals_of_the_edges_r2scan": {"valence": {"O 2p": 0.749, "Sc 3d": 0.029, "Bi 6s": 0.18, "Bi 6p": 0.033}, "conduction": {"O 2s": 0.136, "O 2p": 0.133, "Sc 3s": 0.005, "Sc 4s": 0.019, "Sc 3d": 0.177, "Bi 6p": 0.529}}, "gap_eV": {"r²SCAN": 3.189, "HSE06": 3.814, "dielectric-dependent hybrid": 3.918, "that hybrid with spin–orbit coupling": 3.422}, "structure_before_relaxing_A": {"symbols": ["O", "O", "O", "O", "O", "O", "O", "O", "O", "O", "O", "O", "Sc", "Sc", "Sc", "Sc", "Bi", "Bi", "Bi", "Bi"], "cell": [[5.844, 0.0, 0.0], [0.0, 5.844, 0.0], [0.0, 0.0, 7.934781]], "positions": [[1.3149, 1.6071, -0.198364], [4.2369, 1.3149, 0.198364], [1.6071, 4.5291, -0.198364], [4.5291, 4.2369, 0.198364], [0.292208, 0.0, 1.983695], [2.629792, 2.922, 1.983695], [1.3149, 1.6071, 4.165755], [4.2369, 1.3149, 3.769027], [1.6071, 4.5291, 4.165755], [4.5291, 4.2369, 3.769027], [-0.292208, 0.0, 5.951086], [3.214208, 2.922, 5.951086], [0.0, 0.0, 0.0], [2.922, 2.922, 0.0], [0.0, 0.0, 3.967391], [2.922, 2.922, 3.967391], [2.922, 0.0, 1.983695], [0.0, 2.922, 1.983695], [2.922, 0.0, 5.951086], [0.0, 2.922, 5.951086]]}, "structure_after_relaxing_A": {"symbols": ["O", "O", "O", "O", "O", "O", "O", "O", "O", "O", "O", "O", "Sc", "Sc", "Sc", "Sc", "Bi", "Bi", "Bi", "Bi"], "cell": [[5.844, 0.0, 0.0], [0.0, 5.844, 0.0], [0.0, 0.0, 7.877332]], "positions": [[1.084275, 1.805401, 7.439795], [4.006275, 1.116599, 0.437537], [1.837725, 4.727401, 7.439795], [4.759725, 4.038599, 0.437537], [0.693868, 0.192036, 1.969333], [2.228132, 3.114036, 1.969333], [1.084275, 1.805401, 4.376203], [4.006275, 1.116599, 3.501129], [1.837725, 4.727401, 4.376203], [4.759725, 4.038599, 3.501129], [5.150132, -0.192036, 5.907999], [3.615868, 2.729964, 5.907999], [0.0, -0.0, 0.0], [2.922, 2.922, 0.0], [0.0, -0.0, 3.938666], [2.922, 2.922, 3.938666], [2.950254, -0.19143, 1.969333], [-0.028254, 2.73057, 1.969333], [2.893746, 0.19143, 5.907999], [0.028254, 3.11343, 5.907999]]}}, {"material": "Ba₀.₅Sr₀.₅HfO₃", "is_an_ordered_model_of_an_alloy": true, "strains_along_the_cell_vectors_in_the_plane_percent": [0.0, 0.0], "principal_strains_in_the_plane_percent": [0.0, 0.0], "strain_along_the_growth_percent": 0.06, "mean_bonds_A": {"Hf–O": 2.083}, "mean_B_O_B_angles_degrees": {"in the plane": 167.6, "across the plane": 164.3}, "electronic_permittivity_r2scan": 4.21, "share_of_exact_exchange": 0.237, "orbitals_of_the_edges_r2scan": {"valence": {"O 2p": 0.997}, "conduction": {"O 2p": 0.016, "Hf 5d": 0.984}}, "gap_eV": {"r²SCAN": 4.418, "HSE06": 5.423, "dielectric-dependent hybrid": 6.058, "that hybrid with spin–orbit coupling": 6.0}, "structure_before_relaxing_A": {"symbols": ["O", "O", "O", "O", "O", "O", "O", "O", "O", "O", "O", "O", "Hf", "Hf", "Hf", "Hf", "Ba", "Sr", "Ba", "Sr"], "cell": [[5.844, 0.0, 0.0], [0.0, 5.844, 0.0], [0.0, 0.0, 8.264]], "positions": [[1.3149, 1.6071, -0.206617], [4.2369, 1.3149, 0.206617], [1.6071, 4.5291, -0.206617], [4.5291, 4.2369, 0.206617], [0.292177, 0.0, 2.066], [2.629823, 2.922, 2.066], [1.3149, 1.6071, 4.338617], [4.2369, 1.3149, 3.925383], [1.6071, 4.5291, 4.338617], [4.5291, 4.2369, 3.925383], [-0.292177, 0.0, 6.198], [3.214177, 2.922, 6.198], [0.0, 0.0, 0.0], [2.922, 2.922, 0.0], [0.0, 0.0, 4.132], [2.922, 2.922, 4.132], [2.922, 0.0, 2.066], [0.0, 2.922, 2.066], [2.922, 0.0, 6.198], [0.0, 2.922, 6.198]]}, "structure_after_relaxing_A": {"symbols": ["O", "O", "O", "O", "O", "O", "O", "O", "O", "O", "O", "O", "Hf", "Hf", "Hf", "Hf", "Ba", "Sr", "Ba", "Sr"], "cell": [[5.844, 0.0, 0.0], [0.0, 5.844, 0.0], [0.0, 0.0, 8.269036]], "positions": [[1.339058, 1.582951, 7.994732], [4.294497, 1.372496, 0.001668], [1.549503, 4.471504, 8.267368], [4.504942, 4.261049, 0.274304], [0.161336, 0.234651, 2.067259], [2.685296, 2.762743, 2.067259], [1.339058, 1.582951, 4.408822], [4.294497, 1.372496, 4.13285], [1.549503, 4.471504, 4.136186], [4.504942, 4.261049, 3.860214], [5.682664, -0.234651, 6.201777], [3.158704, 3.081257, 6.201777], [-0.0, -0.0, 0.0], [2.922, 2.922, 0.0], [-0.0, -0.0, 4.134518], [2.922, 2.922, 4.134518], [2.949366, -0.027577, 2.067259], [0.038569, 2.882416, 2.067259], [2.894634, 0.027577, 6.201777], [-0.038569, 2.961584, 6.201777]]}}], "superlattice": {"thicknesses_A": {"Ba₀.₅Sr₀.₅HfO₃": 22.7, "BiScO₃": 25.6}, "atoms_held": [1, 3, 6, 8, 11, 14, 17, 20, 23, 26, 29, 31, 34, 36, 39, 42, 45, 48, 51, 53, 56, 59, 63, 66, 70, 73, 76, 79, 82, 85, 89, 92, 95, 98, 102, 105, 108, 111, 115, 118], "structure_before_relaxing_A": {"symbols": ["O", "O", "O", "O", "O", "O", "O", "O", "O", "O", "O", "O", "O", "O", "O", "O", "O", "O", "O", "O", "O", "O", "O", "O", "O", "O", "O", "O", "O", "O", "O", "O", "O", "Hf", "Hf", "Hf", "Hf", "Hf", "Hf", "Hf", "Hf", "Hf", "Hf", "Hf", "Ba", "Ba", "Ba", "Sr", "Sr", "Sr", "Ba", "Ba", "Sr", "Sr", "Sr", "O", "O", "O", "O", "O", "O", "O", "O", "O", "O", "O", "O", "O", "O", "O", "O", "O", "O", "O", "O", "O", "O", "O", "O", "O", "O", "O", "O", "O", "O", "O", "O", "O", "O", "O", "O", "O", "O", "O", "Sc", "Sc", "Sc", "Sc", "Sc", "Sc", "Sc", "Sc", "Sc", "Sc", "Sc", "Sc", "Sc", "Bi", "Bi", "Bi", "Bi", "Bi", "Bi", "Bi", "Bi", "Bi", "Bi", "Bi", "Bi", "Bi"], "cell": [[5.844, 0.0, 0.0], [0.0, 5.844, 0.0], [0.0, 0.0, 48.341178]], "positions": [[1.339058, 1.582951, 48.066874], [1.339058, 1.582951, 7.994732], [1.339058, 1.582951, 16.263768], [4.294497, 1.372496, 8.270704], [4.294497, 1.372496, 16.53974], [1.549503, 4.471504, 48.33951], [1.549503, 4.471504, 8.267368], [1.549503, 4.471504, 16.536404], [4.504942, 4.261049, 8.54334], [4.504942, 4.261049, 16.812376], [0.161336, 0.234651, 2.067259], [0.161336, 0.234651, 10.336295], [0.161336, 0.234651, 18.605331], [2.685296, 2.762743, 2.067259], [2.685296, 2.762743, 10.336295], [2.685296, 2.762743, 18.605331], [1.339058, 1.582951, 4.408822], [1.339058, 1.582951, 12.677858], [1.339058, 1.582951, 20.946894], [4.294497, 1.372496, 4.13285], [4.294497, 1.372496, 12.401886], [4.294497, 1.372496, 20.670922], [1.549503, 4.471504, 4.136186], [1.549503, 4.471504, 12.405222], [1.549503, 4.471504, 20.674258], [4.504942, 4.261049, 3.860214], [4.504942, 4.261049, 12.12925], [4.504942, 4.261049, 20.398286], [5.682664, 5.609349, 6.201777], [5.682664, 5.609349, 14.470813], [3.158704, 3.081257, 6.201777], [3.158704, 3.081257, 14.470813], [3.158704, 3.081257, 22.739849], [0.0, 0.0, -0.0], [0.0, 0.0, 8.269036], [0.0, 0.0, 16.538072], [2.922, 2.922, 8.269036], [2.922, 2.922, 16.538072], [0.0, 0.0, 4.134518], [0.0, 0.0, 12.403554], [0.0, 0.0, 20.67259], [2.922, 2.922, 4.134518], [2.922, 2.922, 12.403554], [2.922, 2.922, 20.67259], [2.949366, 5.816423, 2.067259], [2.949366, 5.816423, 10.336295], [2.949366, 5.816423, 18.605331], [0.038569, 2.882416, 2.067259], [0.038569, 2.882416, 10.336295], [0.038569, 2.882416, 18.605331], [2.894634, 0.027577, 6.201777], [2.894634, 0.027577, 14.470813], [5.805431, 2.961584, 6.201777], [5.805431, 2.961584, 14.470813], [5.805431, 2.961584, 22.739849], [1.084275, 1.805401, 24.271645], [1.084275, 1.805401, 32.148977], [1.084275, 1.805401, 40.026309], [4.006275, 1.116599, 25.146719], [4.006275, 1.116599, 33.024051], [4.006275, 1.116599, 40.901383], [4.006275, 1.116599, 0.437537], [1.837725, 4.727401, 24.271645], [1.837725, 4.727401, 32.148977], [1.837725, 4.727401, 40.026309], [4.759725, 4.038599, 25.146719], [4.759725, 4.038599, 33.024051], [4.759725, 4.038599, 40.901383], [4.759725, 4.038599, 0.437537], [0.693868, 0.192036, 26.678515], [0.693868, 0.192036, 34.555847], [0.693868, 0.192036, 42.433179], [2.228132, 3.114036, 26.678515], [2.228132, 3.114036, 34.555847], [2.228132, 3.114036, 42.433179], [1.084275, 1.805401, 29.085385], [1.084275, 1.805401, 36.962717], [1.084275, 1.805401, 44.840049], [4.006275, 1.116599, 28.210311], [4.006275, 1.116599, 36.087643], [4.006275, 1.116599, 43.964975], [1.837725, 4.727401, 29.085385], [1.837725, 4.727401, 36.962717], [1.837725, 4.727401, 44.840049], [4.759725, 4.038599, 28.210311], [4.759725, 4.038599, 36.087643], [4.759725, 4.038599, 43.964975], [5.150132, 5.651964, 22.739849], [5.150132, 5.651964, 30.617181], [5.150132, 5.651964, 38.494513], [5.150132, 5.651964, 46.371845], [3.615868, 2.729964, 30.617181], [3.615868, 2.729964, 38.494513], [3.615868, 2.729964, 46.371845], [0.0, 0.0, 24.709182], [0.0, 0.0, 32.586514], [0.0, 0.0, 40.463846], [2.922, 2.922, 24.709182], [2.922, 2.922, 32.586514], [2.922, 2.922, 40.463846], [2.922, 2.922, 0.0], [0.0, 0.0, 28.647848], [0.0, 0.0, 36.52518], [0.0, 0.0, 44.402512], [2.922, 2.922, 28.647848], [2.922, 2.922, 36.52518], [2.922, 2.922, 44.402512], [2.950254, 5.65257, 26.678515], [2.950254, 5.65257, 34.555847], [2.950254, 5.65257, 42.433179], [5.815746, 2.73057, 26.678515], [5.815746, 2.73057, 34.555847], [5.815746, 2.73057, 42.433179], [2.893746, 0.19143, 22.739849], [2.893746, 0.19143, 30.617181], [2.893746, 0.19143, 38.494513], [2.893746, 0.19143, 46.371845], [0.028254, 3.11343, 30.617181], [0.028254, 3.11343, 38.494513], [0.028254, 3.11343, 46.371845]]}, "structure_after_relaxing_A": {"symbols": ["O", "O", "O", "O", "O", "O", "O", "O", "O", "O", "O", "O", "O", "O", "O", "O", "O", "O", "O", "O", "O", "O", "O", "O", "O", "O", "O", "O", "O", "O", "O", "O", "O", "Hf", "Hf", "Hf", "Hf", "Hf", "Hf", "Hf", "Hf", "Hf", "Hf", "Hf", "Ba", "Ba", "Ba", "Sr", "Sr", "Sr", "Ba", "Ba", "Sr", "Sr", "Sr", "O", "O", "O", "O", "O", "O", "O", "O", "O", "O", "O", "O", "O", "O", "O", "O", "O", "O", "O", "O", "O", "O", "O", "O", "O", "O", "O", "O", "O", "O", "O", "O", "O", "O", "O", "O", "O", "O", "O", "Sc", "Sc", "Sc", "Sc", "Sc", "Sc", "Sc", "Sc", "Sc", "Sc", "Sc", "Sc", "Sc", "Bi", "Bi", "Bi", "Bi", "Bi", "Bi", "Bi", "Bi", "Bi", "Bi", "Bi", "Bi", "Bi"], "cell": [[5.844, 0.0, 0.0], [0.0, 5.844, 0.0], [0.0, 0.0, 48.341178]], "positions": [[1.208338, 1.667573, 47.94999], [1.339058, 1.582951, 7.994732], [1.336092, 1.574304, 16.242329], [4.294497, 1.372496, 8.270704], [4.299095, 1.375244, 16.574402], [1.584015, 4.539949, 48.083], [1.549503, 4.471504, 8.267368], [1.545027, 4.461012, 16.49307], [4.504942, 4.261049, 8.54334], [4.489923, 4.260051, 16.810871], [0.212455, 0.247449, 2.06401], [0.161336, 0.234651, 10.336295], [0.239762, 0.163145, 18.591796], [2.600765, 2.809493, 2.094915], [2.685296, 2.762743, 10.336295], [2.61849, 2.745577, 18.593141], [1.359476, 1.547286, 4.436587], [1.339058, 1.582951, 12.677858], [1.529235, 1.370199, 21.025672], [4.321942, 1.405948, 4.096912], [4.294497, 1.372496, 12.401886], [4.496599, 1.521685, 20.469027], [1.489809, 4.428364, 4.1927], [1.549503, 4.471504, 12.405222], [1.392285, 4.259543, 20.722734], [4.462634, 4.298578, 3.878074], [4.504942, 4.261049, 12.12925], [4.404928, 4.335107, 20.323896], [5.65964, 5.625503, 6.206843], [5.682664, 5.609349, 14.470813], [3.168169, 3.073925, 6.207666], [3.158704, 3.081257, 14.470813], [3.324953, 2.763259, 22.68347], [-0.030476, -0.026801, 0.032699], [0.0, 0.0, 8.269036], [0.000686, -0.008657, 16.540865], [2.922, 2.922, 8.269036], [2.907988, 2.919701, 16.530453], [-0.006249, -0.004384, 4.156153], [0.0, 0.0, 12.403554], [-0.017135, -0.0235, 20.666853], [2.90925, 2.918425, 4.135439], [2.922, 2.922, 12.403554], [2.948155, 2.933896, 20.625418], [2.932684, 5.797386, 2.109944], [2.949366, 5.816423, 10.336295], [2.934282, 5.83032, 18.608236], [0.046722, 2.863085, 2.166518], [0.038569, 2.882416, 10.336295], [0.003791, 2.880765, 18.57531], [2.895901, 0.022895, 6.212647], [2.894634, 0.027577, 14.470813], [5.807242, 2.961919, 6.218993], [5.805431, 2.961584, 14.470813], [5.828092, 2.992939, 22.560139], [1.334827, 1.602588, 24.194612], [1.084275, 1.805401, 32.148977], [1.086511, 1.799661, 40.018399], [4.034859, 1.075237, 24.86158], [4.006275, 1.116599, 33.024051], [4.021465, 1.11614, 40.919673], [4.064382, 1.150492, 0.104104], [1.915292, 4.762816, 24.499169], [1.837725, 4.727401, 32.148977], [1.838782, 4.720878, 40.003772], [4.750728, 3.975657, 25.135189], [4.759725, 4.038599, 33.024051], [4.776723, 4.024196, 40.87994], [4.619038, 4.174236, 0.426895], [0.625264, 0.114273, 26.675512], [0.693868, 0.192036, 34.555847], [0.691039, 0.191189, 42.427228], [2.321306, 3.235122, 26.705097], [2.228132, 3.114036, 34.555847], [2.197423, 3.093905, 42.390546], [1.171355, 1.813541, 29.085307], [1.084275, 1.805401, 36.962717], [1.093197, 1.734472, 44.809032], [4.240732, 1.3318, 28.133007], [4.006275, 1.116599, 36.087643], [3.946066, 1.088322, 44.019124], [1.896835, 4.769158, 29.068354], [1.837725, 4.727401, 36.962717], [1.543709, 4.469631, 44.917416], [4.819945, 4.06366, 28.263225], [4.759725, 4.038599, 36.087643], [4.62634, 4.08637, 43.884872], [5.519604, 5.580749, 22.687027], [5.152822, 5.642732, 30.617509], [5.150132, 5.651964, 38.494513], [5.229142, 5.730009, 46.362118], [3.636876, 2.769791, 30.640248], [3.615868, 2.729964, 38.494513], [3.374573, 2.655011, 46.340441], [-0.039582, -0.063138, 24.665424], [0.0, 0.0, 32.586514], [0.026361, -0.010883, 40.464482], [2.941134, 2.937634, 24.69132], [2.922, 2.922, 32.586514], [2.920542, 2.931689, 40.455223], [3.002146, 2.992399, 0.084121], [-0.019934, 0.062077, 28.644767], [0.0, 0.0, 36.52518], [0.018655, -0.057465, 44.399158], [2.957252, 2.91127, 28.676042], [2.922, 2.922, 36.52518], [2.900196, 2.955671, 44.356609], [2.737065, 5.484073, 26.555799], [2.950254, 5.65257, 34.555847], [3.000224, 5.681037, 42.430228], [5.711362, 2.748159, 26.783612], [5.815746, 2.73057, 34.555847], [5.817777, 2.72495, 42.438382], [2.78138, 0.452215, 22.954173], [2.866725, 0.17546, 30.638691], [2.893746, 0.19143, 38.494513], [3.081952, 0.482369, 46.467776], [0.022233, 3.14024, 30.608468], [0.028254, 3.11343, 38.494513], [0.320817, 3.100116, 46.358203]]}}, "run_times": ["r²SCAN relaxation of a strained layer in the DFT code, 4 runs (20 atoms): 55 to 240 s each on 16 vCPUs (AMD EPYC, Intel Xeon).", "r²SCAN bands and permittivity of a strained layer in the DFT code, 2 runs (20 atoms): 59 to 123 s each on 16 vCPUs (AMD EPYC).", "r²SCAN, HSE06, dielectric-dependent hybrid and spin–orbit levels of a strained layer in the DFT code, 2 runs (20 atoms): 111 to 259 s each on 16 vCPUs (AMD EPYC).", "r²SCAN relaxation of the superlattice (120 atoms): 378 s on 16 vCPUs (AMD EPYC)."]}